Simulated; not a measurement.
{"formula": "I", "space_group": "Cmce", "property": "an insulator's quasiparticle gap, with spin–orbit coupling", "method": {"name": "G₀W₀ with spin–orbit coupling, starting from the crystal as relaxed in r²SCAN+rVV10", "program": "dft", "run_in": "G₀W₀ with spin–orbit coupling", "as_run": ["G₀W₀ from r²SCAN, by the DFT code, on the structure that r²SCAN+rVV10 relaxed in the DFT code, with the screening's full dependence on frequency and without phonons. Each band edge is then moved as spin–orbit coupling moves it in r²SCAN."], "by_quantity": ["band gap, least direct gap: G₀W₀ from r²SCAN, plus r²SCAN's shift by spin–orbit coupling"], "in_general": "One step of many-body perturbation theory corrects the band edges, usually r²SCAN's. With elements beyond Ni, each then moves as spin–orbit coupling moves it in r²SCAN. Excitons and phonons are left out. On 23 heavy-atom crystals it missed measured gaps by 0.2 eV on average and 0.9 at worst, mostly too wide. Beyond those, CsF's was 0.8 too narrow. Copper's filled d levels make gaps about 1 eV too narrow, probably partly because our basis is incomplete. The DFT code calculates the quasiparticle levels, and r²SCAN's with and without the coupling. Our own scripts extrapolate the first in plane waves and k-points, interpolate them onto the crystal's denser bands, and add the coupling's effect.", "caveats": ["No parameter was fitted to measurement, but r²SCAN is G₀W₀'s usual start here because it came nearest to measured gaps in tests, which may have included this crystal."]}, "notes": ["G₀W₀ from r²SCAN, by the DFT code, on the structure that r²SCAN+rVV10 relaxed in the DFT code, with the screening's full dependence on frequency and without phonons. Each band edge is then moved as spin–orbit coupling moves it in r²SCAN."], "caution": "Some of these results are doubtful; see the notes after them.", "values": {"band_gap_by_G₀W₀_plus_r²SCAN's_shift_by_spin–orbit_coupling_in_eV": 1.76, "least_direct_gap_by_G₀W₀_plus_r²SCAN's_shift_by_spin–orbit_coupling_in_eV": 2.11, "excess_of_the_least_direct_gap_over_the_band_gap_by_G₀W₀_plus_r²SCAN's_shift_by_spin–orbit_coupling_in_eV": 0.35}, "structure": {"cell": {"a": 7.337, "b": 4.545, "c": 9.757}, "sites": [["I", "8f", 0, 0.1622, 0.1207]], "relaxed_in": "r²SCAN+rVV10", "starting_structure": "a measured one from the Crystallography Open Database"}, "notes_on_the_results": {"notes": ["Band gap in G₀W₀, with spin–orbit coupling: 1.76 eV, indirect, from the zone-boundary point k = (0.5, 0.5, 0.5) to the zone-boundary point k = (1, 0, 0). The least direct gap is 2.11 eV, at a point near k = (0, 0.11, 0). Here k is in the reciprocal axes of the conventional cell.", "Without the coupling the band gap is 1.93 eV, indirect, from a point near k = (0.35, 0.48, 0.47) to a point near k = (1, 0.11, 0). The least direct gap is 2.19 eV, at a point near k = (0, 0.11, 0). In r²SCAN+rVV10 the valence-band top lies elsewhere, at Γ. G₀W₀ puts the band there 0.16 eV below its own top. The steps and the error that follow are of that gap.", "In r²SCAN without rVV10, G₀W₀'s two edge states lie 1.16 eV apart. With bare exact exchange in place of r²SCAN's exchange and correlation they would lie 5.8 eV apart, so screening takes back 3.8 eV. The quasiparticles' weights Z are 0.73 at the top and 0.73 at the bottom.", "Convergence: 108 k-points, with the screening and the empty bands cut off at 100 eV, give an unconverged 1.89 eV. Extrapolating the mesh, from 72 and 108 points, changes that by +0.05 eV. Extrapolating the basis, by runs with harder PAW files and cutoffs of up to 260 eV on a coarser mesh, and by a remainder that is fitted to higher cutoffs in small cells, changes it by −0.01 eV. An edge lies between the mesh's points, where the correction is interpolated. The numerical error is about ±0.12 eV, mostly from interpolating between the mesh's k-points."], "on_the_method": {"caveats": ["An edge lies between the mesh's points, where the correction is interpolated. The numerical error is about ±0.12 eV, mostly from interpolating between the mesh's k-points."], "uncertainty_of_the_calculation": {"band gap": "0.12 eV"}}}, "run_times": {"this_calculation": ["G₀W₀@r²SCAN quasiparticle energies with their ground state, 2 runs (4 atoms, 403 bands, 100 eV screening cutoff): 8.2 min (72 k-points) and 9.0 min (108 k-points) on 16 vCPUs (AMD EPYC).", "G₀W₀@r²SCAN quasiparticle energies with their ground state, 4 runs (4 atoms, 4 k-points): from 16 s (403 bands, 100 eV screening cutoff) to 7.1 min (1,583 bands, 260 eV screening cutoff) on 4 vCPUs (Intel Xeon), summing to 9.3 min.", "r²SCAN+rVV10 single point with band energies, 2 runs (4 atoms, 60 k-points): 6 s (bands at 2 k-points) and 7 s (bands at 33 k-points) on 4 vCPUs (AMD EPYC).", "r²SCAN single point, 2 runs (4 atoms): 3 s (60 k-points) and 11 s (252 k-points) on 4 vCPUs.", "r²SCAN single point with band energies, 7 runs (4 atoms, 60 k-points): from 4 s (bands at 14 k-points) to 10 s (bands at 77 k-points) on 4 vCPUs (Intel Xeon), summing to 42 s.", "r²SCAN+SOC single point with band energies (4 atoms, 60 k-points, with a search for the band edges over many further k-points): 91 s on 16 vCPUs (AMD EPYC).", "Together these used 5.7 vCPU-hours."]}}